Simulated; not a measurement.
{"subject": "Segregation of Ru to the coincidence interface of Cu(111) with C-terminated 3C-SiC(-1-1-1)", "series": ["Guests at the coincidence interface of Cu(111) with C-terminated 3C-SiC(-1-1-1), in which the guest changes", "Ru at the interfaces of Cu (fcc), in which the other material or the faces that meet changes"], "method": "Plane-wave PAW r²SCAN, at a cutoff of 450 eV, with no spin–orbit coupling, zero-point energy or entropy. The periodic cell has 163 sites and one guest for every 0.72 nm² of the interface, 9.1 Å from its images. Its size is fixed, and its second interface, whose atoms are held, is 14.4 Å away across the Cu. The learned potential PET-MAD proposed forms at the interface from 25 starts. r²SCAN relaxed 7 of those forms, mostly the likeliest to be lowest. The perfect crystal, in a cell of 108 sites, was searched likewise. The starts had the guest both on sites and in holes, and an atom that it replaces goes to the perfect crystal. A guest beside a vacancy wasn't tried, and a large one may lie lower there. Nor was it tried on the sites of the SiC or inside that, where it may lie lower. Relaxations ran to 0.015 eV/Å, looser than the program's default, on 6 k-points with a Gaussian smearing of 0.25 eV. Each energy is a single point on 34 k-points, at a smearing of 0.15 eV, with a search for lower electronic states, extrapolated to no smearing. In those the program solves a few k-points and interpolates to the rest, which isn't its default, and the search's trials take a coarser mesh. The other cells' meshes are about as dense. The other methods are such single points on r²SCAN's lowest structures, scaled to their own volume of Cu: PBEsol (390 eV, lengths × 0.9964) and RPBE (390 eV, lengths × 1.0269). Neighbours are an element's atoms up to 1.25 times as far as its nearest. A segregation energy is a form's energy less that of the guest's lowest form in the perfect crystal, so a negative one means that the interface binds it. Whether the guest would dissolve or precipitate isn't tested.", "known_errors": "In our tests on 6 cases at interfaces, twice the area moved the lowest segregation energy by 0.04 eV on average (8% of the mean size, and at most 0.11 eV), and the change in the work of separation by 0.07 eV on average (8% of the mean size, and at most 0.18 eV). Harder searches on other potentials found a form over 0.05 eV lower, in the bulk or at the interface, in none of 20 random cases, and on the faces in 4 of 20. None of those tests had a compound wire or SiO2. ", "lab_check": "Too few measurements could be compared to pass or fail our segregation energies at interfaces. Against the only one, a loosely measured enthalpy at Al's interface with Al₂O₃, r²SCAN bound the guest too weakly, by 57% of the measured size.", "clean_interface": {"method": "r²SCAN", "surface_cells_of_wire_and_partner": [13, 9], "angle_between_their_shortest_lattice_vectors_deg": 13.9, "wire_strain_percent": 0, "partner_principal_strains_percent": [-1.4, -1.4], "wire_thickness_A": 14.4, "partner_thickness_A": 10.3, "wire_atoms_in_a_full_layer": 13, "wire_atoms_added_at_the_interface": 0, "wires_outer_layers": [{"atoms": 13, "spacing_from_the_partners_first_layer_A": 1.86}], "pairs_across_the_interface": {"Cu-C": {"shortest_A": 1.98, "within_2.5_A": {"pairs_per_nm2": 26.4, "mean_A": 2.25}}, "Cu-Si": {"shortest_A": 2.51, "within_2.92_A": {"pairs_per_nm2": 16.7, "mean_A": 2.69}}}, "work_of_separation_J_m2": 3.07, "work_of_parting_one_layer_within_the_wire_J_m2": 3.39, "found_by": "learned potentials' searches over translations and the number of the wire's atoms, with the lowest forms relaxed in r²SCAN. The orientation and termination were chosen, and the interface was kept sharp."}, "in_the_perfect_crystal": [{"form": "in place of Cu", "r²SCAN": {"site_without_the_guest": {"neighbours": "12 Cu at a mean 2.53 Å", "Voronoi_volume_A3": 11.4}, "guest_to_neighbours_A": {"Cu": [2.55, 2.55, 2.56, 2.56, 2.56, 2.56, 2.56, 2.56, 2.56, 2.56, 2.56, 2.56]}, "guest_Voronoi_volume_A3": 11.8, "largest_move_of_the_host_A": 0.03, "guest_Bader_charge_e": -0.25, "guest_Hirshfeld_moment_muB": 0.0}, "PBEsol": {"guest_Hirshfeld_moment_muB": 0.0}, "RPBE": {"guest_Hirshfeld_moment_muB": 0.0}}], "at_the_interface": [{"form": "in place of Cu, 3.0 Å from the plane", "such_places_per_nm2": 4.17, "r²SCAN": {"site_without_the_guest": {"neighbours": "12 Cu at a mean 2.52 Å", "Voronoi_volume_A3": 11.4}, "guest_to_neighbours_A": {"Cu": [2.51, 2.53, 2.54, 2.54, 2.55, 2.55, 2.55, 2.55, 2.56, 2.57, 2.57, 2.58]}, "guest_Voronoi_volume_A3": 11.7, "largest_move_of_the_host_A": 0.17, "guest_Bader_charge_e": -0.26, "guest_Hirshfeld_moment_muB": 0.0, "segregation_energy_eV": -0.17}, "PBEsol": {"guest_Hirshfeld_moment_muB": 0.0}, "RPBE": {"guest_Hirshfeld_moment_muB": 0.0}}, {"form": "in place of Cu, 0.9 Å from the plane", "such_places_per_nm2": 4.17, "r²SCAN": {"site_without_the_guest": {"neighbours": "2 C at a mean 2.39 Å, 9 Cu at a mean 2.53 Å and 1 Si at a mean 2.51 Å", "Voronoi_volume_A3": 11.3}, "guest_off_that_site_A": 0.35, "guest_to_neighbours_A": {"C": [2.34, 2.35, 2.55], "Si": [2.44], "Cu": [2.51, 2.52, 2.57, 2.57, 2.57, 2.62, 2.62, 2.65, 2.67]}, "guest_Voronoi_volume_A3": 11.4, "largest_move_of_the_host_A": 0.27, "guest_Bader_charge_e": 0.1, "guest_Hirshfeld_moment_muB": 0.0, "segregation_energy_eV": -0.13}}, {"form": "in place of Cu, 3.0 Å from the plane", "such_places_per_nm2": 4.17, "r²SCAN": {"site_without_the_guest": {"neighbours": "12 Cu at a mean 2.53 Å", "Voronoi_volume_A3": 11.4}, "guest_to_neighbours_A": {"Cu": [2.5, 2.53, 2.54, 2.54, 2.55, 2.55, 2.56, 2.56, 2.56, 2.57, 2.59, 2.59]}, "guest_Voronoi_volume_A3": 11.7, "largest_move_of_the_host_A": 0.19, "guest_Bader_charge_e": -0.25, "guest_Hirshfeld_moment_muB": 0.0, "segregation_energy_eV": -0.04}}, {"form": "in place of Cu, 0.9 Å from the plane", "such_places_per_nm2": 4.17, "r²SCAN": {"site_without_the_guest": {"neighbours": "2 C at a mean 2.37 Å, 9 Cu at a mean 2.54 Å and 3 Si at a mean 3.01 Å", "Voronoi_volume_A3": 11.4}, "guest_to_neighbours_A": {"C": [2.3, 2.34, 2.56], "Cu": [2.51, 2.54, 2.56, 2.61, 2.61, 2.63, 2.65, 2.65, 2.66], "Si": [2.78, 2.96, 2.99]}, "guest_Voronoi_volume_A3": 11.6, "largest_move_of_the_host_A": 0.25, "guest_Bader_charge_e": 0.16, "guest_Hirshfeld_moment_muB": 0.0, "segregation_energy_eV": 0.0}}, {"form": "in place of Cu, 3.0 Å from the plane", "such_places_per_nm2": 1.39, "r²SCAN": {"site_without_the_guest": {"neighbours": "12 Cu at a mean 2.53 Å", "Voronoi_volume_A3": 11.4}, "guest_to_neighbours_A": {"Cu": [2.54, 2.54, 2.54, 2.55, 2.55, 2.55, 2.55, 2.56, 2.56, 2.58, 2.58, 2.58]}, "guest_Voronoi_volume_A3": 11.8, "largest_move_of_the_host_A": 0.06, "guest_Bader_charge_e": -0.23, "guest_Hirshfeld_moment_muB": 0.0, "segregation_energy_eV": 0.01}}, {"form": "in place of Cu, 3.0 Å from the plane (the roomiest site)", "such_places_per_nm2": 4.17, "r²SCAN": {"site_without_the_guest": {"neighbours": "12 Cu at a mean 2.53 Å", "Voronoi_volume_A3": 11.5}, "guest_to_neighbours_A": {"Cu": [2.51, 2.53, 2.53, 2.54, 2.54, 2.56, 2.56, 2.56, 2.57, 2.57, 2.61, 2.62]}, "guest_Voronoi_volume_A3": 11.8, "largest_move_of_the_host_A": 0.18, "guest_Bader_charge_e": -0.23, "guest_Hirshfeld_moment_muB": 0.0, "segregation_energy_eV": 0.04}}, {"form": "in place of Cu, 1.0 Å from the plane (the tightest site)", "such_places_per_nm2": 1.39, "r²SCAN": {"site_without_the_guest": {"neighbours": "1 C at a mean 1.98 Å and 9 Cu at a mean 2.53 Å", "Voronoi_volume_A3": 11.2}, "guest_to_neighbours_A": {"C": [2.01], "Cu": [2.54, 2.54, 2.54, 2.56, 2.56, 2.56, 2.57, 2.57, 2.57]}, "guest_Voronoi_volume_A3": 11.6, "largest_move_of_the_host_A": 0.06, "guest_Bader_charge_e": 0.05, "guest_Hirshfeld_moment_muB": 1.14, "segregation_energy_eV": 0.18}}], "lowest_form": {"segregation_energy_eV": {"r²SCAN": -0.17, "PBEsol": -0.15, "RPBE": -0.19}, "agreement": "The methods agree on the sign. In r²SCAN, PBEsol and RPBE the interface binds the guest. They span 0.04 eV, or 21% of the largest."}, "cohesion": {"method": "The cell is parted between its two materials by 13 Å of vacuum, with a dipole correction, and relaxed. The change in the work of separation is the guest's energy on the faces less that in its lowest form at the interface (Rice and Wang's measure), so a positive one strengthens it and a negative one embrittles it. This is ideal brittle parting, with no plasticity, and it matters only as far as the guest gathers there. r²SCAN relaxed 4 of the potential's forms on the faces. The two materials stay joined at the cell's second interface.", "lab_check": "This sort missed its lab check, of the sign of a guest's effect on adhesion. With the guest in the lowest form that counted on either face, r²SCAN (in some cases r²SCAN+rVV10) had the right sign in 12 of 13 cases where it lowers a measured adhesion, and in 6 of 11 where it raises one (3 of 11 before we found values on oxides' faces unsound, and stopped counting them). With the guest kept on the wire's face those were 9 of 13 and 9 of 11. Most of the measurements are loose, and a bare face can be far more reactive than a real one.", "doubts": ["Some of these results are doubtful; see the notes after them."], "with_the_guest_on_the_face_of_the_wire": {"form": "in place of Cu, 2.0 Å beneath the outermost plane of the face of Cu", "r²SCAN": {"site_without_the_guest": {"neighbours": "12 Cu at a mean 2.52 Å", "Voronoi_volume_A3": 11.3}, "guest_to_neighbours_A": {"Cu": [2.52, 2.52, 2.52, 2.55, 2.55, 2.56, 2.56, 2.56, 2.56, 2.58, 2.58, 2.59]}, "guest_Voronoi_volume_A3": 11.8, "largest_move_of_the_host_A": 0.08, "guest_Bader_charge_e": -0.21, "guest_Hirshfeld_moment_muB": 0.01, "change_in_work_function_eV": 0.01, "segregation_energy_eV": 0.12}, "PBEsol": {"guest_Hirshfeld_moment_muB": 0.0}, "RPBE": {"guest_Hirshfeld_moment_muB": 0.0}, "change_in_work_of_separation_eV_per_guest": {"r²SCAN": 0.29, "PBEsol": 0.27, "RPBE": 0.3}, "at_this_coverage": {"r²SCAN": {"J_m2": 0.06, "percent_of_the_clean_work": 2.1}}, "agreement": "The methods agree on the sign. In r²SCAN, PBEsol and RPBE it raises the work of separation of the interface. They span 0.03 eV, or 10% of the largest."}, "with_the_guest_on_the_face_of_the_other_material": {"form": "added, 1.4 Å beyond the outermost plane of the face of SiC", "r²SCAN": {"guest_to_neighbours_A": {"C": [2.09, 2.09, 2.1], "Si": [2.64, 2.65, 2.65]}, "largest_move_of_the_host_A": 0.17, "guest_Bader_charge_e": 0.63, "guest_Hirshfeld_moment_muB": 0.79, "change_in_work_function_eV": -0.81, "segregation_energy_eV": 0.16}, "PBEsol": {"guest_Hirshfeld_moment_muB": 0.89}, "RPBE": {"guest_Hirshfeld_moment_muB": 0.8}, "change_in_work_of_separation_eV_per_guest": {"r²SCAN": 0.33, "PBEsol": -0.09, "RPBE": 0.31}, "at_this_coverage": {"r²SCAN": {"J_m2": 0.07, "percent_of_the_clean_work": 2.4}}, "agreement": "The methods disagree on the sign. In PBEsol it lowers the work of this parting, which isn't the easiest. In r²SCAN and RPBE it raises the work of this parting, which isn't the easiest. They span 0.42 eV, or 127% of the largest."}, "notes_on_the_results": {"doubts": ["In r²SCAN, PBEsol and RPBE, on the faces, the cell without the guest is magnetic, and the guest can change its moments."]}}, "structure": {"about": "The lowest form at the interface, relaxed in r²SCAN, in Å, from the guest outwards. The interface is normal to z.", "cell": [[8.849, 2.189, 0.0], [-6.32, 6.568, 0.0], [0.0, 0.0, 24.694]], "atoms": "Ru 0.00 0.00 0.00; Cu -0.04 1.43 2.07; Cu -1.16 -0.85 2.08; Cu 1.25 0.76 -2.08; Cu 1.26 -2.21 0.05; Cu -2.55 -0.02 0.03; Cu -0.04 -1.48 -2.07; Cu 1.25 2.22 0.03; Cu 2.55 0.04 0.02; Cu -1.31 2.20 0.03; Cu -1.31 0.75 -2.07; Cu 1.37 -0.67 2.07; Cu -1.27 -2.24 0.04; Cu 2.48 -1.43 -2.03; Cu -2.56 1.34 2.08; Cu -0.05 2.92 -2.04; Cu -2.55 -1.46 -2.03; Cu 2.53 1.57 2.07; Cu 0.06 -2.94 2.15; C -0.13 1.52 4.03; Cu 3.75 -2.17 0.05; Cu 1.20 -0.71 -4.11; Cu 1.23 -3.64 -2.03; Cu 3.78 0.75 -2.03; C -0.97 -1.42 4.00; Cu 2.51 2.93 -2.04; Cu -1.32 -0.71 -4.11; Cu -0.05 1.48 -4.12; Cu -3.74 -0.78 2.14; Cu -1.31 -3.66 -2.03; Cu -3.82 0.74 -2.03; Cu -1.38 3.62 2.09; Cu 1.17 3.69 2.09; Cu -3.81 2.19 0.05; Cu -2.58 2.94 -2.03; Cu 3.82 -0.67 2.12; Cu 2.54 -2.94 2.18; Cu -2.55 -2.97 2.14; C 1.99 -0.67 3.99; Si -1.39 0.30 4.58; Si 1.56 1.04 4.57; Si 0.72 -1.89 4.57; Cu 2.48 1.48 -4.12; Cu -0.06 -2.92 -4.10; Cu -5.04 0.02 0.05; Cu 5.06 0.00 0.04; Cu -2.58 1.49 -4.11; C -3.08 0.77 3.97; C 2.83 2.26 3.97; C 1.14 -3.59 3.93; Cu 2.47 -2.89 -4.09; Cu 3.73 -0.71 -4.09; Cu 5.01 -1.45 -2.02; Si -0.56 3.22 4.58; Cu 1.21 3.66 -4.10; Cu -2.58 -2.91 -4.09; Cu -1.32 3.67 -4.10; Cu -3.84 -0.71 -4.09; Cu -5.08 1.46 2.18; Si -2.24 -2.62 4.59; Si 3.66 -1.16 4.58; Cu -0.08 0.03 -6.19; Si -3.50 2.47 4.56; C 4.93 0.05 3.93; Si -4.35 -0.43 4.58; C 4.07 -2.86 3.96; Cu 2.44 0.03 -6.16; Cu 1.18 -2.16 -6.15; C -1.39 0.29 6.49; Cu 6.27 -2.20 0.03; Cu -1.34 -2.17 -6.16; Cu 1.19 2.21 -6.18; Cu -2.60 0.04 -6.16; Cu -6.34 2.18 0.05; Cu -5.10 1.48 -4.09; Cu -1.33 2.22 -6.18; C 1.57 1.03 6.48; C 0.72 -1.90 6.48; Si 0.30 -0.19 7.10; C -0.55 3.22 6.49; C -2.24 -2.62 6.49; Cu 3.72 -2.16 -6.15; C 3.67 -1.16 6.48; Si -1.81 2.00 7.10; Cu -3.87 2.23 -6.15; Si -2.65 -0.92 7.11; Si 1.14 2.73 7.10; C -3.50 2.48 6.47; Si -0.54 -3.11 7.10; C -4.34 -0.44 6.48; Si 3.25 0.54 7.11; Si 2.41 -2.38 7.10; Cu 4.98 0.03 -6.14; Cu -5.12 0.03 -6.15; Si -6.46 1.77 4.56; C 7.02 -2.13 3.96; Cu -0.11 -1.43 -8.22; Cu 1.16 0.75 -8.26; Cu -1.36 0.79 -8.26; Si -4.76 1.27 7.10; Cu 2.41 -1.43 -8.20; Cu -2.63 -1.41 -8.19; Cu -0.08 2.95 -8.26; C 0.30 -0.19 9.00; Cu 3.69 0.76 -8.19; Cu 6.25 -2.17 -6.16; Cu 1.17 -3.61 -8.21; Si 5.35 -1.65 7.11; Cu -1.34 -3.63 -8.20; Cu 2.44 2.94 -8.23; Cu -3.88 0.79 -8.21; Cu -2.62 2.97 -8.22; Cu -6.39 2.20 -6.16; C -6.45 1.76 6.47; C -1.81 2.00 9.00; C -2.65 -0.92 9.00; C 1.14 2.73 9.00; C -0.54 -3.11 9.00; C 3.25 0.53 9.00; C 2.41 -2.39 9.00; Cu 4.97 -1.43 -8.19; Si -0.12 1.51 9.62; Si -0.96 -1.41 9.63; Si 1.99 -0.69 9.63; Si -3.07 0.78 9.62; C -4.76 1.26 9.00; Si 2.83 2.23 9.62; Si 1.15 -3.60 9.62; Cu -1.41 -0.64 -10.30; Cu 1.15 -0.72 -10.34; Cu -0.11 1.51 -10.48; C 5.36 -1.65 9.01; Cu 2.39 1.45 -10.30; Cu -0.10 -2.84 -10.31; Cu -2.67 1.53 -10.34; Si 4.94 0.05 9.63; Si 4.10 -2.87 9.63; Cu 3.70 -0.74 -10.21; Cu -2.61 -2.83 -10.21; Cu -3.96 -0.67 -10.21; Cu 2.44 -2.90 -10.31; Cu -1.32 3.70 -10.30; Cu 1.18 3.71 -10.34; C -0.11 1.51 11.52; C -0.96 -1.40 11.52; Cu -5.20 1.50 -10.31; C 1.99 -0.70 11.52; C -3.08 0.79 11.52; C 2.83 2.23 11.52; Si 7.05 -2.14 9.63; C 1.15 -3.60 11.52; Si -1.39 0.30 12.17; Si 1.57 1.00 12.17; Si 0.72 -1.91 12.19; C 4.94 0.05 11.53; C 4.11 -2.87 11.52; Si -0.51 3.22 12.17; Si -2.22 -2.62 12.18; Si 3.68 -1.18 12.18; Si -3.48 2.49 12.19; Si -4.34 -0.44 12.18; C 7.06 -2.14 11.52; Si -6.42 1.74 12.19"}, "run_times": ["relaxations with the learned potential PET-MAD, which propose the guest's sites, 3 runs (108 to 163 atoms): 104 to 388 s each on 16 vCPUs (AMD EPYC, Intel Xeon).", "r²SCAN relaxation, 6 runs (108 to 163 atoms): 95 to 353 s each on 8 vCPUs (AMD EPYC).", "r²SCAN single point, with a search for lower electronic states, in the DFT code, 2 runs (108 to 163 atoms): 354 to 511 s each on 16 vCPUs (AMD EPYC).", "r²SCAN single point, with a search for lower electronic states, in the DFT code (108 atoms): 28 s on one H200.", "PBEsol stresses of the perfect crystal, for its lattice, in the DFT code (1 atoms): 4 s on 16 vCPUs (AMD EPYC).", "PBEsol single point, with a search for lower electronic states, in the DFT code, 2 runs (108 atoms): 428 to 514 s each on 8 vCPUs (AMD EPYC).", "RPBE stresses of the perfect crystal, for its lattice, in the DFT code (1 atoms): 5 s on 16 vCPUs (AMD EPYC).", "RPBE single point, with a search for lower electronic states, in the DFT code, 2 runs (108 atoms): 426 to 800 s each on 8 vCPUs (AMD EPYC).", "r²SCAN relaxation, 8 runs (163 atoms): 351 to 712 s each on 16 vCPUs (AMD EPYC, AMD EPYC 9755, Intel Xeon).", "r²SCAN single point, with a search for lower electronic states, in the DFT code, 8 runs (163 atoms): 314 to 2,221 s each on 32 vCPUs (AMD EPYC, Intel Xeon).", "PBEsol single point, with a search for lower electronic states, in the DFT code, 3 runs (163 to 164 atoms): 26 to 108 s each on one H100.", "PBEsol single point, with a search for lower electronic states, in the DFT code (163 atoms): 325 s on 16 vCPUs (AMD EPYC).", "RPBE single point, with a search for lower electronic states, in the DFT code, 3 runs (163 to 164 atoms): 28 to 93 s each on one H100.", "RPBE single point, with a search for lower electronic states, in the DFT code (163 atoms): 305 s on 16 vCPUs (AMD EPYC).", "r²SCAN relaxation, 5 runs (163 to 164 atoms): 18 to 72 s each on one H100.", "r²SCAN single point, with a search for lower electronic states, in the DFT code, 2 runs (163 to 164 atoms): 110 to 144 s each on one H100.", "PBEsol single point, with a search for lower electronic states, in the DFT code (163 atoms): 61 s on one H200.", "RPBE single point, with a search for lower electronic states, in the DFT code (163 atoms): 63 s on one H200."]}